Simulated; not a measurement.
{"formula": "TaNi3", "space_group": "I4/mmm", "property": "Bader charges", "method": {"name": "r²SCAN, with Bader's analysis of the density", "program": "our DFT code", "known_error": "In our tests on over 100 crystals, our DFT code's and VASP's mean charges of an element differed by 0.01 e in the median, and by about 0.3 e at most, in perchlorates, where our DFT code's match a calculation with all the electrons."}, "notes": ["A Bader charge is not an oxidation state: in a salt it's usually smaller, and in an alloy it also counts how the atoms share the space.", "Our own script averages the atoms' charges, and gives any maximum of the density on a bond between two like atoms of a non-metal or metalloid to those atoms.", "Electrons between the atoms, as in an electride, count as an atom's unless the density has a maximum there.", "The values leave out spin–orbit coupling."], "values": {"mean_charges_e": {"Ta": 1.33, "Ni": -0.44}, "mean_basin_volumes_Å3": {"Ta": 12.6, "Ni": 11.8}}, "structure": {"cell": {"a": 3.599, "c": 7.416}, "sites": [["Ta", "2a", 0, 0, 0], ["Ni", "2b", 0, 0, 0.5], ["Ni", "4d", 0, 0.5, 0.25]], "relaxed_in": "r²SCAN", "starting_structure": "a measured one from the Crystallography Open Database"}, "ground_state": {"method": "r²SCAN", "program": "our DFT code", "energy_above_hull_meV_per_atom": 0, "magnetic_order": "none"}, "run_times": {"this_property": ["Our DFT code, r²SCAN single point with Bader charges (4 atoms, 4,500 k-points): 41 s on 4 vCPUs (Intel Xeon)."]}}